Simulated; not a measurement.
{"formula": "CrMo2S4", "space_group": "C2/c", "property": "Bader charges", "method": {"name": "r²SCAN, with Bader's analysis of the density", "program": "our DFT code", "known_error": "In our tests on over 100 crystals, our DFT code's and VASP's mean charges of an element differed by 0.01 e in the median, and by about 0.3 e at most, in perchlorates, where our DFT code's match a calculation with all the electrons."}, "notes": ["Sites are numbered by element in the order of the structure's list, and are given only where an element's atoms differ by 0.05 e or more.", "A Bader charge is not an oxidation state: in a salt it's usually smaller, and in an alloy it also counts how the atoms share the space.", "Our own script averages the atoms' charges, and gives any maximum of the density on a bond between two like atoms of a non-metal or metalloid to those atoms.", "Electrons between the atoms, as in an electride, count as an atom's unless the density has a maximum there.", "The remaining notes are on the crystal's structure and ground state.", "A measured crystal that otherwise matches it is reported with a distortion to a lower symmetry, which the calculated one lacks.", "Without a U, r²SCAN can turn an insulating sulfide or selenide with moments into a metal, as r²SCAN did GaV₄S₈ in our tests, though most such metals had no gap in HSE06 either.", "r²SCAN can give a metal moments that are too large, or that the real one lacks, and can choose the wrong order."], "structure": {"cell": {"a": 11.926, "b": 6.577, "c": 13.009, "beta": 113.9}, "sites": [["Cr", "8f", 0.2405, 0.1236, 0.2482], ["Mo", "8f", 0.0891, 0.1501, 0.992], ["Mo", "8f", 0.0977, 0.4006, 0.4936], ["S", "8f", 0.0151, 0.1285, 0.1339], ["S", "8f", 0.0356, 0.3803, 0.646], ["S", "8f", 0.2378, 0.1321, 0.8878], ["S", "8f", 0.2491, 0.3793, 0.3951]], "relaxed_in": "r²SCAN", "starting_structure": "a calculated one from the Open Quantum Materials Database"}, "values": {"mean_charges_e": {"Cr": 1.24, "Mo": 1.21, "S": -0.92}, "charges_of_unlike_sites_e": {"S1": -0.86, "S2": -0.83, "S3": -0.98, "S4": -1.0}, "mean_basin_volumes_Å3": {"Cr": 10.6, "Mo": 12.8, "S": 20.1}}, "ground_state": {"method": "r²SCAN", "program": "our DFT code", "energy_above_hull_meV_per_atom": 16, "magnetic_order": "ferromagnetic"}, "run_times": {"this_property": ["Our DFT code, r²SCAN single point with Bader charges (28 atoms, 240 k-points, spin-polarised): 3.7 min on 16 vCPUs (Intel Xeon)."]}}